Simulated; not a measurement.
{"formula": "CsKTl2Cl4", "space_group": "P2/m", "property": "effective masses", "method": {"name": "r²SCAN+rVV10 without spin–orbit coupling or phonons, as the bare bands' conductivity masses, averaged over each edge's carriers at 300 K", "program": "The DFT code and BoltzTraP2 26.3.1", "known_error": "Without spin–orbit coupling, masses in compounds of Tl, Pb, Bi, Po or At can be far off, and in our tests on two lead chalcogenides were about four times the measured ones or more."}, "notes": ["A carrier's mass is the harmonic mean over directions.", "The distance to the next band is the least at one k-point, among the states within 0.1 eV of the edge.", "Spin–orbit coupling on its heavy atoms can change the masses markedly.", "Coordinates of k are in the reciprocal axes of the conventional cell.", "The remaining notes are on the crystal's structure and ground state.", "Without spin–orbit coupling, the gap in r²SCAN+rVV10 of a halide of Tl or Pb is typically about 10% too narrow.", "With spin–orbit coupling a gap in r²SCAN+rVV10 is usually too narrow, so it needn't be nearer the real one than the gap without."], "values": {"electron_mass_mₑ": 0.53, "electron_masses_by_direction_mₑ": {"at 10° from c": 0.48, "along b": 0.49, "at 10° from the normal to the bc plane": 0.66}, "electron_density_of_states_mass_mₑ": 0.52, "effective_density_of_conduction_states_at_300_K_per_cm3": 9.4e+18, "conduction_bottom_at": "zone-boundary point k = (0.5, 0, 0)", "distance_to_the_next_conduction_band_eV": 0.57, "hole_mass_mₑ": 1.8, "hole_masses_by_direction_mₑ": {"along b": 1.7, "at 10° from [101]": 1.7, "at 9° from [10−1]": 2.1}, "hole_density_of_states_mass_mₑ": 2.1, "effective_density_of_valence_states_at_300_K_per_cm3": 7.6e+19, "valence_top_at": "zone-boundary point k = (0, 0.5, 0.5)", "distance_to_the_next_valence_band_eV": 0.62}, "structure": {"cell": {"a": 7.915, "b": 4.579, "c": 7.992, "beta": 109.39}, "sites": [["Cs", "1a", 0, 0, 0], ["K", "1f", 0, 0.5, 0.5], ["Tl", "1e", 0.5, 0.5, 0], ["Tl", "1g", 0.5, 0, 0.5], ["Cl", "2m", 0.2512, 0, 0.7379], ["Cl", "2n", 0.261, 0.5, 0.2676]], "relaxed_in": "r²SCAN+rVV10", "starting_structure": "a calculated one from the Alexandria database"}, "ground_state": {"method": "r²SCAN+rVV10", "program": "dft", "energy_above_hull_meV_per_atom": 49, "magnetic_order": "none"}, "run_times": {"this_property": ["r²SCAN+rVV10 single point with band energies, 5 runs (8 atoms, 32 k-points): from 5 s to 22 s (both of those: bands at 320 k-points) on 16 vCPUs, summing to 51 s.", "BoltzTraP2, band interpolation and Boltzmann transport (8 atoms, 2 bands, 575 irreducible k-points): 5 s on 4 vCPUs (Intel Xeon).", "Together these used 14 vCPU-minutes."]}}